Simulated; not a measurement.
{"formula": "Sr6BiFe(BO3)6", "space_group": "R-3", "property": "electronic permittivity and Born charges", "method": {"name": "HSE06 perturbation theory, with the ions held, on the structure from r²SCAN+U (U = 2.5 eV on Fe), in its magnetic order", "program": "dft", "known_error": "In our tests of HSE06 on 15 magnetic insulators, beside four in which it gave no value or didn't finish, the electronic permittivity was typically 6% from the measured one, and no crystal's mean error was much over 10%, except in two compounds of Eu, whose values were 20 and 51% too high."}, "notes": ["The indices and the reflectance, at normal incidence, hold well below the gap and above the vibrations, and the polarisability is by Clausius and Mossotti's relation. A single permittivity is a mean over directions, and the single index and the reflectance follow from the mean electronic permittivity. The principal indices are listed lowest first, and the birefringence is their spread.", "Tensors have x along a and y in the plane of a and b, and a Born tensor is that of the atom at its site's listed position, with a row for each direction of the field. An element's sites are numbered in the structure's order.", "The structure's stability wasn't tested in HSE06.", "The values leave out spin–orbit coupling.", "The remaining notes are on the crystal's structure and ground state.", "In our tests on oxides, the gap in r²SCAN with a U missed measured ones by 0.5 eV on average, and was about as often too wide as too narrow.", "r²SCAN+U can choose the wrong magnetic order, or give one to a crystal that really has none."], "caution": "The crystal's structure or ground state is in some doubt; see the notes after the results.", "values": {"electronic_permittivity": 3.24, "refractive_index": 1.8, "principal_refractive_indices": [1.777, 1.777, 1.841], "birefringence": 0.064, "reflectance_below_the_gap": 0.081, "electronic_polarisability_Å3_per_formula_unit": 40.9, "electronic_permittivity_tensor": [[3.16, 0, 0], [0, 3.16, 0], [0, 0, 3.39]], "born_charges_e": [{"site": "Sr", "mean": 2.55, "tensor": [[2.69, 0.32, 0.1], [0.32, 2.59, 0.12], [0.13, -0.08, 2.39]]}, {"site": "Bi", "mean": 4.29, "tensor": [[3.82, -0.17, 0], [0.17, 3.82, 0], [0, 0, 5.23]]}, {"site": "Fe", "mean": 3.64, "tensor": [[3.5, -0.09, 0], [0.09, 3.5, 0], [0, 0, 3.92]]}, {"site": "B", "mean": 2.11, "tensor": [[2.06, -0.8, -0.03], [-1.22, 1.32, -0.58], [-0.62, -0.44, 2.95]]}, {"site": "O1", "mean": -1.91, "tensor": [[-2.09, 0.44, -0.26], [0.7, -1.93, 0.35], [-0.14, 0.19, -1.71]]}, {"site": "O2", "mean": -2.08, "tensor": [[-2.1, 0.11, -0.6], [0.18, -1.77, 0.19], [-0.82, 0.08, -2.35]]}, {"site": "O3", "mean": -2.0, "tensor": [[-1.48, 0.2, -0.2], [0.21, -1.73, 0.55], [-0.08, 0.74, -2.8]]}]}, "structure": {"cell": {"a": 12.272, "c": 9.237}, "sites": [["Sr", "18f", 0.0428, 0.4706, 0.3056], ["Bi", "3a", 0, 0, 0], ["Fe", "3b", 0, 0, 0.5], ["B", "18f", 0.0573, 0.1951, 0.2435], ["O", "18f", 0.004, 0.2613, 0.1915], ["O", "18f", 0.0349, 0.8678, 0.156], ["O", "18f", 0.0433, 0.1588, 0.3876]], "relaxed_in": "r²SCAN+U (U = 2.5 eV on Fe)", "starting_structure": "a calculated one from the Materials Cloud three-dimensional crystals database, as copied in the data set Massive Atomic Diversity"}, "ground_state": {"method": "r²SCAN+U", "program": "dft", "energy_above_hull_meV_per_atom": 0, "magnetic_order": "ferromagnetic", "kind_of_order_is_decided_in_this_method": false}, "notes_on_the_results": {"notes": ["The remaining notes are on the crystal's structure and ground state.", "The magnetic order is undecided, since the lowest states are too close to rank with confidence. The spins lie 7.7 Å or more apart and hardly couple, so they would be paramagnetic at all but the lowest temperatures."]}, "run_times": {"this_property": ["HSE06 single point (32 atoms, 3×3×3 k-mesh, spin-polarised): 61 s on 16 vCPUs (AMD EPYC).", "HSE06 DFPT permittivity and Born charges with their ground state (32 atoms, 3×3×3 k-mesh, spin-polarised): 22 min on 32 vCPUs (AMD EPYC).", "Together these used 12 vCPU-hours."]}}